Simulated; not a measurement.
{"formula": "VMoGaC", "space_group": "P-6m2", "property": "orbital make-up of the electronic states", "method": {"name": "r²SCAN, with Löwdin's projections of the states", "program": "our DFT code", "known_error": "In our tests on 61 crystals, our DFT code and VASP agreed within 0.05 eV on a centre and 1 point on a share nine times in ten, but another choice of orbitals often changes a share by 10 to 60% of itself, and typically moves a centre by 0.1 eV, or by 0.3 for an early metal's d and 0.7 for a metal's p."}, "notes": ["Our DFT code projects the states on free atoms' orbitals, made orthogonal by Löwdin's method, and our own script averages over energy, so counts and shares are approximate.", "A shell's centre is the mean energy of the middle 80% of its filled states, over all its element's atoms, and its marks are the means around their 10% and 90% points. Its count includes its share of the bonds, so a formally empty shell has one too.", "Energies are from the Fermi level, and states are counted down to −17 eV. A shell may have gaps between its marks, so its centre is a mean and needn't be a level. Weight in a distant band can pull a mark far out, and the centre too.", "Densities of states are of both spins, and are converged to about 5%, except beside narrow peaks and in dips. Those at the Fermi level are averaged over about 0.1 eV, so beside a steep edge they take in its tail.", "The rest of the states lies in shells that aren't named, such as most elements' outer s, or in no orbital, as between the atoms. Most metals' empty p shells aren't projected on, so their neighbours' counts and shares take in part of that weight."], "caution": "The crystal's structure or ground state is in some doubt; see the notes after the results.", "values": {"filled_shells": {"V 3d": {"electrons_per_atom": 3.9, "centre_eV": -2.71, "lower_mark_eV": -6.6, "upper_mark_eV": -0.4}, "Mo 4d": {"electrons_per_atom": 5.2, "centre_eV": -3.58, "lower_mark_eV": -8.0, "upper_mark_eV": -0.7}, "Ga 4s": {"electrons_per_atom": 1.1, "centre_eV": -6.83, "lower_mark_eV": -9.6, "upper_mark_eV": -3.7}, "Ga 4p": {"electrons_per_atom": 2.2, "centre_eV": -3.62, "lower_mark_eV": -8.2, "upper_mark_eV": -1.5}, "C 2p": {"electrons_per_atom": 3.2, "centre_eV": -5.25, "lower_mark_eV": -6.7, "upper_mark_eV": -3.6}}, "states_at_the_fermi_level_per_eV_per_atom": 0.45, "mean_states_per_eV_per_atom_in_ranges_from_the_fermi_level": {"−1.5 to 0 eV": 0.42, "−0.3 to 0 eV": 0.53, "0 to 0.3 eV": 0.66, "0 to 1.5 eV": 0.83}, "shares_at_the_fermi_level_percent": {"V 3d": 47, "Mo 4d": 39, "Ga 4p": 6, "C 2p": 4, "Ga 4s": 3, "the rest": 2}, "states_at_the_fermi_level_per_eV_per_atom_of_its_element": {"V 3d": 0.85, "Mo 4d": 0.71, "Ga 4s": 0.046, "Ga 4p": 0.11, "C 2p": 0.066}}, "structure": {"cell": {"a": 2.991, "c": 12.908}, "sites": [["V", "2g", 0, 0, 0.3408], ["Mo", "2h", "1/3", "2/3", 0.1654], ["Ga", "1a", 0, 0, 0], ["Ga", "1d", "1/3", "2/3", 0.5], ["C", "2i", "2/3", "1/3", 0.2599]], "relaxed_in": "r²SCAN", "starting_structure": "a calculated one from the Open Quantum Materials Database"}, "ground_state": {"method": "r²SCAN", "program": "our DFT code", "energy_above_hull_meV_per_atom": 34, "magnetic_order": "antiferromagnetic"}, "notes_on_the_results": {"notes": ["Within 1.5 eV of the Fermi level the density of states, per eV and atom and averaged over about 0.1 eV, is highest (1.19) at +1.15 eV. Within 1.5 eV of the Fermi level it is lowest (0.23) at −1.30 eV.", "The remaining notes are on the crystal's structure and ground state.", "DFT often gives a metal weak moments that the real one lacks, so this one's may not be real."]}, "run_times": {"this_property": ["Our DFT code, r²SCAN single point with density of states (8 atoms, 588 k-points, 3,125-point k-mesh for the density of states, spin-polarised): 50 s on 16 vCPUs (AMD EPYC)."]}}